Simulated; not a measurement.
{"formula": "Ca2ScHfSb4", "space_group": "P2/m", "property": "plasma frequency and Fermi velocity", "method": {"name": "r²SCAN+rVV10", "program": "The DFT code and BoltzTraP2 26.3.1", "known_error": "In our tests on 28 metals, its plasma frequencies missed the measured ones by 13% in the median and were mostly too high, most of all in the magnets Fe and FeSn, at 1.7 and 2.6 times the measured."}, "notes": ["BoltzTraP2 interpolated the bands from 275 irreducible k-points. The sums over the Fermi surface are at 300 K, without spin–orbit coupling. The plasma frequency is Drude's, unscreened. All electrons are taken to have one mean free path λ, which isn't calculated. Correlations that make electrons heavier are left out."], "values": {"plasma_frequency_eV": 2.98, "rms_fermi_velocity_1e5_m_per_s": 6.11, "resistivity_times_mean_free_path_1e-16_ohm_m2": 35.5, "lowest_plasma_frequency_eV": 2.26, "highest_plasma_frequency_eV": 3.3, "resistivity_times_mean_free_path_along_best_axis_1e-16_ohm_m2": 28.6, "resistivity_times_mean_free_path_along_worst_axis_1e-16_ohm_m2": 67.9}, "structure": {"cell": {"a": 7.309, "b": 4.216, "c": 7.651, "beta": 108.48}, "sites": [["Ca", "1a", 0, 0, 0], ["Ca", "1e", 0.5, 0.5, 0], ["Sc", "1f", 0, 0.5, 0.5], ["Hf", "1g", 0.5, 0, 0.5], ["Sb", "2m", 0.2443, 0, 0.7244], ["Sb", "2n", 0.2614, 0.5, 0.2762]], "relaxed_in": "r²SCAN+rVV10", "starting_structure": "a calculated one from the Alexandria database"}, "ground_state": {"method": "r²SCAN+rVV10", "program": "dft", "energy_above_hull_meV_per_atom": 19, "magnetic_order": "none"}, "notes_on_the_results": {"notes": ["The plasma frequency is 3.30 eV along a, 3.28 along b and 2.26 normal to the ab plane, with a root mean square of 2.98. On their own k-mesh, these sums have 0.26 states per eV and atom at the Fermi level.", "The resistivity times λ is 28.6 × 10⁻¹⁶ Ω m² along a, 28.7 along b and 67.9 normal to the ab plane, with a harmonic mean of 35.5."]}, "run_times": {"this_property": ["r²SCAN+rVV10 single point with band energies, 3 runs (8 atoms, 200 k-points): from 11 s (bands at 100 k-points) to 16 s (bands at 320 k-points) on 16 vCPUs (AMD EPYC), summing to 42 s.", "BoltzTraP2, band interpolation and Boltzmann transport, 2 runs (8 atoms, 4 bands): 7 s (100 irreducible k-points) and 8 s (275 irreducible k-points) on 4 vCPUs (Intel Xeon).", "Together these used 12 vCPU-minutes."]}}